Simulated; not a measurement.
{"formula": "MgZrPt2", "space_group": "Fm-3m", "property": "surface energy and work function", "of": {"face": "(1 0 0)", "termination": "half a plane of Pt, with MgZr at 1.63 Å beneath it as cut"}, "method": {"name": "r²SCAN on a slab", "program": "dft", "known_error": "In our r²SCAN tests, work functions were 0.2 eV too low on average and up to 0.7 (37 faces of 16 crystals), and five elements' mean surface energies within 21% of measurement; compounds' are untested."}, "notes": ["The surface stress is rough: in our test on one face of a metal, it went from 0.8 to 1.9 N/m with the mesh and the thickness.", "The cut leaves half of one plane on each side, and a face that ends in a whole plane can have very different values.", "The cut breaks 28.2 Pt–Pt (3.26 Å), 18.8 Mg–Pt (2.82 Å), 18.8 Zr–Pt (2.82 Å) and 9.4 Mg–Zr (3.26 Å) bonds per nm², for the two new faces together.", "The slab is bare and stoichiometric. A learned potential (PET-OMat) chose its cut and starting positions, from which r²SCAN relaxed it. A reconstruction may have been missed, and no other thickness was tried.", "The values leave out spin–orbit coupling."], "values": {"surface_energy_J_per_m2": 1.85, "work_function_eV": 4.44, "tensile_surface_stress_averaged_over_directions_N_per_m": 1.8, "outer_atoms_move_out_from_slab_middle_A": {"Pt": -0.22}}, "structure": {"cell": {"a": 6.518}, "sites": [["Mg", "4a", 0, 0, 0], ["Zr", "4b", 0.5, 0.5, 0.5], ["Pt", "8c", 0.25, 0.25, 0.25]], "relaxed_in": "r²SCAN", "starting_structure": "a calculated one from the Alexandria database", "slab": {"atoms": 20, "thickness_A": 16.3, "surface_cell": {"a": 4.61, "b": 4.61, "gamma": 90.0}}}, "ground_state": {"method": "r²SCAN", "program": "dft", "energy_above_hull_meV_per_atom": 26, "magnetic_order": "none"}, "notes_on_the_results": {"notes": ["Another cut of this face gives 2.05 J/m², as the mean of its two sides."]}, "run_times": {"this_property": ["The learned potential PET-OMat, first guess at the structure, which DFT may not use (4 atoms): 9 s on 4 vCPUs (AMD EPYC).", "The learned potential PET-OMat, screening and relaxations of candidate slabs, 3 runs (at most 112 atoms): from 21 s (1 face) to 2.2 min (8 faces) on 16 vCPUs, summing to 3.0 min.", "r²SCAN relaxation in a fixed cell, 5 runs (cell with vacuum): from 23 s (20 atoms, 64 k-points, 4 steps) to 58 s (32 atoms, 40 k-points, 5 steps) on 16 vCPUs (Intel Xeon), summing to 3.4 min.", "r²SCAN single point, 5 runs: from 30 s (20 atoms, 144 k-points, cell with vacuum) to 68 s (32 atoms, 84 k-points, cell with vacuum) on 16 vCPUs (Intel Xeon), summing to 3.7 min.", "r²SCAN single point, 4 runs: from 45 s (4 atoms, 2,592 k-points) to 90 s (4 atoms, 3,132 k-points) on 4 vCPUs (Intel Xeon), summing to 4.0 min.", "Together these used 3.0 vCPU-hours.", "These runs were for 5 cuts of its faces together."]}}